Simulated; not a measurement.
{"formula": "Rb5I3Br2", "space_group": "C2/m", "property": "effective masses", "method": {"name": "r²SCAN+rVV10 without spin–orbit coupling or phonons, as the bare bands' conductivity masses, averaged over each edge's carriers at 300 K", "program": "The DFT code and BoltzTraP2 26.3.1", "known_error": "We have no test on bands as narrow as its holes', whose masses depend strongly on the functional, and whose real carriers often hop as small polarons, while in our tests the electrons' masses of 12 semiconductors were 8% off HSE06's."}, "notes": ["A carrier's mass is the harmonic mean over directions.", "The distance to the next band is the least at one k-point, among the states within 0.1 eV of the edge.", "Spin–orbit coupling on its heavy atoms can change the masses markedly.", "The remaining notes are on the crystal's structure and ground state.", "The gap of a halide in r²SCAN+rVV10 is typically 25 to 35% too narrow, by our tests.", "With spin–orbit coupling a gap in r²SCAN+rVV10 is usually too narrow, so it needn't be nearer the real one than the gap without."], "structure": {"cell": {"a": 16.667, "b": 5.039, "c": 12.332, "beta": 119.51}, "sites": [["Rb", "2a", 0, 0, 0], ["Rb", "4i", 0.1955, 0, 0.8162], ["Rb", "4i", 0.4039, 0, 0.6118], ["I", "2c", 0, 0, 0.5], ["I", "4i", 0.2071, 0, 0.2971], ["Br", "4i", 0.4022, 0, 0.0944]], "relaxed_in": "r²SCAN+rVV10", "starting_structure": "a calculated one from the Alexandria database"}, "values": {"electron_mass_mₑ": 0.37, "electron_masses_by_direction_mₑ": {"along c": 0.36, "normal to the bc plane": 0.37, "along b": 0.37}, "electron_density_of_states_mass_mₑ": 0.36, "effective_density_of_conduction_states_at_300_K_per_cm3": 5.4e+18, "conduction_bottom_at": "Γ", "distance_to_the_next_conduction_band_eV": 1.31, "hole_mass_mₑ": 3.0, "hole_masses_by_direction_mₑ": {"along b": 1.8, "at 6° from a": 2.6, "at 6° from the normal to the ab plane": 15}, "hole_density_of_states_mass_mₑ": 3.8, "effective_density_of_valence_states_at_300_K_per_cm3": 1.9e+20, "valence_top_at": "Γ", "distance_to_the_next_valence_band_eV": 0.0}, "ground_state": {"method": "r²SCAN+rVV10", "program": "dft", "energy_above_hull_meV_per_atom": 7, "magnetic_order": "none"}, "run_times": {"this_property": ["r²SCAN+rVV10 single point with band energies, 6 runs (10 atoms, 24 k-points): from 6 s (bands at 36 k-points) to 19 s (bands at 320 k-points) on 16 vCPUs, summing to 78 s.", "BoltzTraP2, band interpolation and Boltzmann transport (10 atoms, 8 bands, 479 irreducible k-points): 13 s on 4 vCPUs (Intel Xeon).", "Together these used 22 vCPU-minutes."]}}